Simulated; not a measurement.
{"formula": "In6I5Br", "space_group": "C2/m", "property": "relaxed structure and formation energy", "method": {"name": "r²SCAN+rVV10", "program": "our DFT code"}, "notes": ["A learned potential took the relaxation's first steps, and DFT finished it. No distortion of lower symmetry was looked for, except any that an order of spins or orbitals brings, so the crystal may be unstable against one.", "The values with spin–orbit coupling rest on a further run, with no atom moved. All the others leave it out. In our tests on six compounds, our DFT code and VASP differed by 0.01 eV per atom on average in the coupling's effect on the formation energy.", "The hull is built from a list of measured and predicted phases of these elements, in the same method. Most of those were relaxed by a learned potential and then loosely by DFT, which in a few left the potential's cell as it was.", "A label such as In1 counts that element's sites, in the structure's order.", "The formation energy is relative to fcc In, solid I₂ and solid Br₂.", "Our list of phases has no other structure of this formula, so none was compared."], "caution": "Some of these results are doubtful; see the notes after them.", "structure": {"cell": {"a": 7.958, "b": 15.949, "c": 7.955, "beta": 115.25}, "sites": [["In", "4i", 0.2952, 0, 0.784], ["In", "8j", 0.2188, 0.3364, 0.7182], ["I", "2a", 0, 0, 0], ["I", "4g", 0, 0.3056, 0], ["I", "4h", 0, 0.1382, 0.5], ["Br", "2d", 0, 0.5, 0.5]], "relaxed_in": "r²SCAN+rVV10", "before_relaxation": {"source": "a calculated one from the Alexandria database", "space_group": "C2/m", "cell": {"a": 8.514, "b": 14.783, "c": 8.53, "beta": 109.62}, "sites": [["In", "4i", 0.2599, 0, 0.7466], ["In", "8j", 0.2412, 0.3386, 0.7434], ["I", "2a", 0, 0, 0], ["I", "4g", 0, 0.3262, 0], ["I", "4h", 0, 0.1635, 0.5], ["Br", "2d", 0, 0.5, 0.5]]}}, "values": {"formation_energy_eV_per_atom": -0.495, "energy_above_hull_meV_per_atom": 63, "cohesive_energy_eV_per_atom": 2.55, "band_gap_eV": 0.96, "gap_is_direct": false, "least_direct_gap_eV": 0.97, "density_g_per_cm3": 5.1, "volume_Å3_per_atom": 38.05, "magnetic_order": "none", "formation_energy_with_spin_orbit_eV_per_atom": -0.48, "band_gap_with_spin_orbit_eV": 0.91, "least_direct_gap_with_spin_orbit_eV": 0.93, "dimensions_of_bonding": 3, "is_polar": false, "nearest_neighbours_Å": {"In–Br": 3.21, "In–I": 3.3}, "neighbours": {"In1": "1 Br at 3.30 Å, 5 I (2 at 3.31, 1 at 3.45 and 2 at 3.58 Å) and 1 In at 3.59 Å [InBrI₅ octahedron, angles 78 to 120°]", "In2": "1 Br at 3.21 Å, 5 I at 3.30 to 3.67 Å and 1 In at 3.72 Å [InBrI₅ octahedron, uneven bonds, angles 77 to 114°]", "I1": "6 In (2 at 3.45 and 4 at 3.54 Å)", "I2": "6 In (2 at 3.30, 2 at 3.41 and 2 at 3.58 Å)", "I3": "6 In (2 at 3.31, 2 at 3.39 and 2 at 3.67 Å)", "Br": "6 In (4 at 3.21 and 2 at 3.30 Å)"}, "lowest_mixture_of_other_formulas": [{"formula": "InI", "space_group": "Cmcm", "share_of_atoms": 0.833, "formation_energy_eV_per_atom": -0.522, "structure_is_from": "the Materials Project"}, {"formula": "InBr", "space_group": "Cmcm", "share_of_atoms": 0.167, "formation_energy_eV_per_atom": -0.741, "structure_is_from": "the Materials Project"}], "energy_above_that_mixture_meV_per_atom": 63}, "notes_on_the_results": {"notes": ["The crystal's relaxation moved far from the starting structure.", "Through its 5 I and 1 Br, each In shares edges with 12 In, and corners with 6 In (In–Br/I–In 162 to 180°).", "No moments survive from a start with parallel spins.", "The band gap is indirect, from the zone-boundary point k = (0, 1, 0) to Γ. The least direct gap lies at Γ. Here k is in the reciprocal axes of the conventional cell.", "At its size, the gap in r²SCAN+rVV10 is typically 20 to 40% too narrow, by our tests, and can be under half the real one."], "on_the_method": {"known_error": "On compounds with a large volume per atom in our tests, it missed measured formation enthalpies by 0.06 eV per atom and volumes by 1.7% on average. Its competing phases and elements may have used any of our builds. Put on one zero, their energies agreed within 0.13 meV per atom in nine of ten, but about one magnetic run in fifty ended in another state."}}, "run_times": {"relaxation_and_ground_state": ["The learned potential PET-MAD, first guess at the structure, which DFT may not use (12 atoms): 11 s on 4 vCPUs (Intel Xeon).", "Our DFT code, r²SCAN+rVV10 single point, 2 runs (12 atoms): 21 s (36 k-points) and 31 s (3×3×3 k-mesh, spin-polarised) on 4 vCPUs (Intel Xeon).", "Our DFT code, r²SCAN+rVV10 relaxation, 3 runs (12 atoms): from 15 s (108 k-points, 2 steps) to 39 s (48 k-points, 9 steps) on 16 vCPUs (Intel Xeon), summing to 85 s.", "Our DFT code, r²SCAN+rVV10 single point with band energies, 2 runs (12 atoms, 60 k-points): 8 s (bands at 10 k-points) and 18 s (bands at 106 k-points) on 16 vCPUs (Intel Xeon).", "Our DFT code, r²SCAN+rVV10+SOC single point with band energies (12 atoms, 36 k-points, bands at 8 k-points): 22 s on 16 vCPUs (Intel Xeon).", "Together these used 40 vCPU-minutes."]}}